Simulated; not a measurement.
{"formula": "Ra2UO2(PO4)2", "space_group": "C2/m", "property": "relaxed structure and formation energy", "method": {"name": "r²SCAN", "program": "dft", "known_error": "On compounds of Pa to Cm in our tests, with or without rVV10, it missed over 50 measured formation enthalpies by 0.07 to 0.08 eV per atom and 147 volumes by 2.2% on average."}, "notes": ["DFT took every step of the relaxation. No distortion of lower symmetry was looked for, except any that an order of spins or orbitals brings, so the crystal may be unstable against one.", "The values with spin–orbit coupling rest on a further run, with no atom moved. All the others leave it out. With Pa to Cm we haven't tested the coupling's effect on the formation energy against measurement, and it can differ much between functionals and between programs.", "The hull is built from a list of measured and predicted phases of these elements, in the same method. Most of those were relaxed by a learned potential and then loosely by DFT, which in a few left the potential's cell as it was.", "In our tests the cohesive energies of Th to Cm missed by up to 1 eV per atom.", "A label such as O1 counts that element's sites, in the structure's order.", "The formation energy is relative to bcc Ra, α-U, black P (measured enthalpies usually start from red P or else from white P, which lies higher) and O₂ molecules.", "Nearly all the compounds of Ra from which the hull is built are copies of like elements' compounds, so a missing competing phase is likelier than usual.", "Radium and uranium have no stable isotopes, so this crystal is radioactive.", "Where empty 5f levels set the gap, that in r²SCAN can be far narrower than a hybrid functional's, and we haven't tested it against measurement.", "With spin–orbit coupling a gap in r²SCAN is usually too narrow, so it needn't be nearer the real one than the gap without."], "caution": "Some of these results are doubtful; see the notes after them.", "values": {"formation_energy_eV_per_atom": -3.079, "energy_above_hull_meV_per_atom": 0, "cohesive_energy_eV_per_atom": 5.98, "band_gap_eV": 2.49, "gap_is_direct": true, "least_direct_gap_eV": 2.49, "density_g_per_cm3": 6.09, "volume_Å3_per_atom": 16.58, "magnetic_order": "none", "formation_energy_with_spin_orbit_eV_per_atom": -3.085, "band_gap_with_spin_orbit_eV": 2.34, "least_direct_gap_with_spin_orbit_eV": 2.36, "dimensions_of_bonding": 3, "is_polar": false, "nearest_neighbours_Å": {"P–O": 1.51, "U–O": 1.79, "Ra–O": 2.73}, "neighbours": {"Ra": "11 O at 2.73 to 3.30 Å", "U": "6 O (2 at 1.79 and 4 at 2.30 Å, the nearest two 180° apart) [UO₆ octahedron, uneven bonds, angles 82 to 98°]", "P": "4 O (1 at 1.51, 1 at 1.52 and 2 at 1.57 Å)", "O1": "1 U at 1.79 Å and 2 Ra at 3.30 Å", "O2": "1 P at 1.52 Å and 3 Ra (1 at 2.95 and 2 at 3.04 Å)", "O3": "1 P at 1.51 Å and 2 Ra at 2.73 and 2.84 Å", "O4": "1 P at 1.57 Å, 1 U at 2.30 Å and 2 Ra at 3.08 Å"}, "shortest_distances_of_other_pairs_Å": {"Ra–P": 3.45}, "lowest_mixture_of_other_formulas": [{"formula": "Ra2P2O7", "space_group": "Pnma", "share_of_atoms": 0.733, "formation_energy_eV_per_atom": -2.963, "structure_is_by_analogy": true}, {"formula": "UO3", "space_group": "I4/mmm", "share_of_atoms": 0.267, "formation_energy_eV_per_atom": -3.24, "structure_is_from": "our own calculations"}], "energy_above_that_mixture_meV_per_atom": -43}, "structure": {"cell": {"a": 12.889, "b": 5.486, "c": 7.206, "beta": 102.48}, "sites": [["Ra", "4i", 0.3373, 0, 0.2939], ["U", "2a", 0, 0, 0], ["P", "4i", 0.3557, 0, 0.7782], ["O", "4i", 0.0332, 0, 0.7707], ["O", "4i", 0.2486, 0, 0.6391], ["O", "4i", 0.4481, 0, 0.6795], ["O", "8j", 0.1373, 0.2744, 0.0856]], "relaxed_in": "r²SCAN", "before_relaxation": {"source": "a guess, made by putting other elements into another crystal's structure, with its cell estimated from like compounds, by learned potentials and a fit to DFT's volumes", "space_group": "C2/m", "cell": {"a": 12.855, "b": 5.495, "c": 7.143, "beta": 102.4}, "sites": [["Ra", "4i", 0.3391, 0, 0.2942], ["U", "2a", 0, 0, 0], ["P", "4i", 0.3525, 0, 0.7727], ["O", "4i", 0.035, 0, 0.764], ["O", "4i", 0.2455, 0, 0.6257], ["O", "4i", 0.4492, 0, 0.6768], ["O", "8j", 0.1417, 0.2728, 0.0888]]}}, "notes_on_the_results": {"notes": ["Through its 11 O, Ra shares edges with 7 Ra, 3 U and 4 P, and a corner with 1 P. Through its 6 O, U shares edges with 6 Ra, and corners with 4 P. Through its 4 O, P shares edges with 4 Ra, and corners with 1 Ra and 2 U.", "Another structure of this formula, one built by analogy with a form of Ba₂UP₂O₁₀, in space group P-1, is level with the crystal, and has nearly the same volume.", "The relaxed crystal is itself among the listed phases, one built by analogy with a form of Ba₂UP₂O₁₀.", "No moments survive from a start with parallel spins.", "The band gap is direct, at Γ. The conduction bands are as low at the zone-boundary point k = (1, 0, −0.5), to within 0.01 eV. Here k is in the reciprocal axes of the conventional cell."]}, "run_times": {"relaxation_and_ground_state": ["r²SCAN single point, 2 runs (15 atoms): 14 s (30 k-points) and 30 s (48 k-points, spin-polarised) on 4 vCPUs (Intel Xeon).", "r²SCAN single point (15 atoms, 192 k-points): 15 s on 16 vCPUs (Intel Xeon).", "r²SCAN relaxation (15 atoms, 48 k-points, 10 steps): 1.8 min on 16 vCPUs (Intel Xeon).", "r²SCAN single point with band energies, 2 runs (15 atoms, 48 k-points): 11 s (bands at 53 k-points) and 15 s (bands at 105 k-points) on 16 vCPUs (Intel Xeon).", "r²SCAN+SOC single point with band energies, 2 runs (15 atoms, 30 k-points): 45 s (bands at 13 k-points) and 7.2 min (with a search for the band edges over many further k-points) on 16 vCPUs (Intel Xeon).", "Together these used 2.8 vCPU-hours."]}}